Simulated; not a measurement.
{"formula": "Nb2MnCo3", "space_group": "R-3m", "property": "relaxed structure and formation energy", "method": {"name": "r²SCAN", "program": "dft", "known_error": "On magnetic metals in our tests, it missed measured formation enthalpies by 0.08 eV per atom and volumes by 2% on average. Its competing phases and elements may have used any of our builds. Put on one zero, their energies agreed within 0.13 meV per atom in nine of ten, but about one magnetic run in fifty ended in another state."}, "notes": ["A learned potential took the relaxation's first steps, and DFT finished it. No distortion of lower symmetry was looked for, except any that an order of spins or orbitals brings, so the crystal may be unstable against one.", "The hull is built from a list of measured and predicted phases of these elements, in the same method. Most of those were relaxed by a learned potential and then loosely by DFT, which in a few left the potential's cell as it was.", "In our tests the cohesive energies of 22 transition metals missed by 0.4 eV per atom on average, and a compound carries its elements' errors in proportion.", "The states at the Fermi level are averaged over about 0.1 eV.", "The formation energy is relative to bcc Nb, antiferromagnetic δ-Mn (lower in r²SCAN than its usual form) and ferromagnetic fcc Co (lower in r²SCAN than its usual form).", "r²SCAN puts the magnetic metals Cr, Fe and Co too low in energy beside many of their compounds, so one that has been made can seem unstable, most of all where that element is among its competing phases. In our tests, the formation energies of CoSb, Co₂P, Zr₂Co, HfCo₂, FeGe, FeSi and Cr₃Si lay about 0.1 to 0.2 eV per atom above measured ones, but those of Pt's alloys with Cr or Fe (CrPt₃, FePt, FePt₃ and Fe₃Pt) lay about as far below.", "r²SCAN can give a metal moments that are too large, or that the real one lacks, and can choose the wrong order."], "caution": "Some of these results are doubtful; see the notes after them.", "structure": {"cell": {"a": 4.859, "c": 11.618}, "sites": [["Nb", "6c", 0, 0, 0.3738], ["Mn", "3a", 0, 0, 0], ["Co", "9d", 0.5, 0, 0.5]], "relaxed_in": "r²SCAN", "before_relaxation": {"source": "a calculated one from the Alexandria database", "space_group": "R-3m", "cell": {"a": 4.827, "c": 11.6}, "sites": [["Nb", "6c", 0, 0, 0.3739], ["Mn", "3a", 0, 0, 0], ["Co", "9d", 0.5, 0, 0.5]]}}, "values": {"formation_energy_eV_per_atom": -0.073, "energy_above_hull_meV_per_atom": 122, "cohesive_energy_eV_per_atom": 5.12, "band_gap_eV": 0.0, "states_at_fermi_level_per_eV_per_atom": 0.94, "unenhanced_sommerfeld_coefficient_mJ_per_K2_per_mol_of_atoms": 2.22, "density_g_per_cm3": 8.76, "volume_Å3_per_atom": 13.2, "magnetic_order": "antiferromagnetic", "kind_of_order_is_decided_in_this_method": false, "net_moment_μB_per_formula_unit": 0.0, "dimensions_of_bonding": 3, "is_polar": false, "nearest_neighbours_Å": {"Mn–Co": 2.39, "Nb–Co": 2.79}, "neighbours": {"Nb": "9 Co (3 at 2.79 and 6 at 2.84 Å), 3 Mn at 2.84 Å and 4 Nb (1 at 2.93 and 3 at 2.96 Å)", "Mn": "6 Co at 2.39 Å and 6 Nb at 2.84 Å [icosahedron]", "Co": "2 Mn at 2.39 Å, 4 Co at 2.43 Å and 6 Nb (2 at 2.79 and 4 at 2.84 Å) [icosahedron]"}, "lowest_mixture_of_other_formulas": [{"formula": "NbMnCo2", "space_group": "Fm-3m", "share_of_atoms": 0.667, "formation_energy_eV_per_atom": -0.229, "structure_is_from": "our own calculations"}, {"formula": "NbCo", "space_group": "Pm-3m", "share_of_atoms": 0.333, "formation_energy_eV_per_atom": -0.127, "structure_is_from": "the Materials Project"}], "energy_above_that_mixture_meV_per_atom": 122}, "notes_on_the_results": {"notes": ["Another structure of this formula, one from Alexandria in space group P6_3/mmc, lies 3 meV per atom below the crystal, which counts as a tie, and has nearly the same volume.", "The magnetic order is undecided, since the lowest states are too close to rank with confidence.", "In its magnetic order, a distortion strains the crystal by up to 1.7% and shifts atoms by up to 0.05 Å, which is averaged out in the structure that is given."]}, "run_times": {"relaxation_and_ground_state": ["The learned potential PET-OMat, first guess at the structure, which DFT may not use (6 atoms): 7 s on 4 vCPUs (AMD EPYC).", "r²SCAN single point, 16 runs: from 8 s (6 atoms, 432 k-points, light settings) to 48 s (6 atoms, 432 k-points, spin-polarised, light settings) on 4 vCPUs (AMD EPYC), summing to 6.0 min.", "r²SCAN single point, 8 runs (12 atoms, spin-polarised): from 17 s to 42 s (both of those: 216 k-points, light settings) on 16 vCPUs (AMD EPYC), summing to 3.2 min.", "r²SCAN relaxation, 3 runs (spin-polarised): from 13 s (6 atoms, 8×8×8 k-mesh, 7 steps) to 40 s (12 atoms, 256 k-points, 9 steps) on 16 vCPUs (AMD EPYC), summing to 76 s.", "r²SCAN single point with band energies (12 atoms, 500 k-points, bands at 392 k-points, spin-polarised): 76 s on 16 vCPUs (AMD EPYC).", "Together these used 1.9 vCPU-hours."]}}